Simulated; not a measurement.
{"series": "Capture at the (-2/-3) level of Mn_Ga in wurtzite GaN, alone and with a neighbouring defect", "what_changes": "the neighbour", "about": "These values are gathered from the members' own records, and the series may have further members that aren't given here. A pair of members is compared in the methods that have both. The methods disagree on it if two put it in opposite orders, each by more than any stated margin, and it's otherwise too close to tell if one is within that margin. Signs are counted likewise. A percentage is null where the mean size is within the margin. Agreement between methods doesn't show that they're right.", "quantities": [{"quantity": "the level above the valence band, in eV", "methods_and_checks": ["DFT, in supercells of 120 to 224 sites, with the screened hybrid HSE06, r²SCAN with 1/ε∞ of exact exchange (DD-r²SCAN), the middle-range hybrid HISS and plain r²SCAN. Each has its own band edges and its own curves, along the line between the two charges' minima. A small v is a vacancy. HSE06's levels passed their lab check, missing 55 measured ones, mostly in Si, Ge and GaN, by 0.13 eV on average (10% of the gap), while HISS's and r²SCAN's failed it. HSE06's differences within a host missed by 0.14 eV, nearly their own mean size, its only three in oxides were about 0.4 eV too shallow, and no gate oxide or silicon nitride was checked."], "members": [{"member": "Mn_Ga–v_Ga", "note": "Its own record has further notes.", "HSE06": 2.32, "DD-r²SCAN": 2.45, "HISS": 2.37, "r²SCAN": 2.17}, {"member": "Li_Ga–Mn_Ga", "note": "Its own record has further notes. It's outside the gap in r²SCAN.", "HSE06": 2.92, "DD-r²SCAN": 3.08, "HISS": 3.05, "r²SCAN": 2.69}], "agreement": {"margin": 0.03, "all methods": {"on_each_member's_sign": {"agree": 2, "disagree": 0}, "on_each_pair's_order": {"agree": 1, "disagree": 0}}, "DD-r²SCAN against HSE06": {"on_each_member's_sign": {"agree": 2, "disagree": 0}, "on_each_pair's_order": {"agree": 1, "disagree": 0}, "mean_difference": 0.145, "mean_absolute_difference_as_percent_of_the_mean_size": 5.5, "mean_absolute_difference_in_changes_between_members_as_percent_of_their_mean_size": 5.0}, "HISS against HSE06": {"on_each_member's_sign": {"agree": 2, "disagree": 0}, "on_each_pair's_order": {"agree": 1, "disagree": 0}, "mean_difference": 0.09, "mean_absolute_difference_as_percent_of_the_mean_size": 3.4, "mean_absolute_difference_in_changes_between_members_as_percent_of_their_mean_size": 13.3}, "r²SCAN against HSE06": {"on_each_member's_sign": {"agree": 2, "disagree": 0}, "on_each_pair's_order": {"agree": 1, "disagree": 0}, "mean_difference": -0.19, "mean_absolute_difference_as_percent_of_the_mean_size": 7.3, "mean_absolute_difference_in_changes_between_members_as_percent_of_their_mean_size": 13.3}}}, {"quantity": "the mean of the two charges' relaxation energies, in eV", "methods_and_checks": ["DFT, in supercells of 120 to 224 sites, with the screened hybrid HSE06, r²SCAN with 1/ε∞ of exact exchange (DD-r²SCAN), the middle-range hybrid HISS and plain r²SCAN. Each has its own band edges and its own curves, along the line between the two charges' minima. A small v is a vacancy. These missed their lab check: 20 in HSE06, mostly in GaN, were too large by 0.17 eV on average (53% of their mean), as an offset and not a factor, though changes within a host were good to 28%."], "members": [{"member": "Mn_Ga–v_Ga", "note": "Its own record has further notes.", "HSE06": 0.66, "DD-r²SCAN": 0.64, "HISS": 0.67, "r²SCAN": 0.58}, {"member": "Li_Ga–Mn_Ga", "note": "Its own record has further notes.", "HSE06": 0.73, "DD-r²SCAN": 0.72, "HISS": 0.77, "r²SCAN": 0.64}], "agreement": {"margin": 0.03, "all methods": {"on_each_member's_sign": {"agree": 2, "disagree": 0}, "on_each_pair's_order": {"agree": 1, "disagree": 0}}, "DD-r²SCAN against HSE06": {"on_each_member's_sign": {"agree": 2, "disagree": 0}, "on_each_pair's_order": {"agree": 1, "disagree": 0}, "mean_difference": -0.015, "mean_absolute_difference_as_percent_of_the_mean_size": 2.2, "mean_absolute_difference_in_changes_between_members_as_percent_of_their_mean_size": 14.3}, "HISS against HSE06": {"on_each_member's_sign": {"agree": 2, "disagree": 0}, "on_each_pair's_order": {"agree": 1, "disagree": 0}, "mean_difference": 0.025, "mean_absolute_difference_as_percent_of_the_mean_size": 3.6, "mean_absolute_difference_in_changes_between_members_as_percent_of_their_mean_size": 42.9}, "r²SCAN against HSE06": {"on_each_member's_sign": {"agree": 2, "disagree": 0}, "on_each_pair's_order": {"agree": 1, "disagree": 0}, "mean_difference": -0.085, "mean_absolute_difference_as_percent_of_the_mean_size": 12.2, "mean_absolute_difference_in_changes_between_members_as_percent_of_their_mean_size": 14.3}}}, {"quantity": "the classical barrier to capturing an electron, in eV, where the level is in the gap and the curves give one under 2.5", "methods_and_checks": ["DFT, in supercells of 120 to 224 sites, with the screened hybrid HSE06, r²SCAN with 1/ε∞ of exact exchange (DD-r²SCAN), the middle-range hybrid HISS and plain r²SCAN. Each has its own band edges and its own curves, along the line between the two charges' minima. A small v is a vacancy. These missed their lab check: half of 16 in HSE06 were 0.12 to 2.3 eV where the measured activation energy is under 0.09, so a high one doesn't show that the real capture is slow."], "members": [{"member": "Mn_Ga–v_Ga", "note": "Its own record has further notes.", "HSE06": 0.01, "r²SCAN": 0.07}, {"member": "Li_Ga–Mn_Ga", "note": "Its own record has further notes.", "HSE06": 0.07, "DD-r²SCAN": 0.01, "HISS": 0.01}]}]}